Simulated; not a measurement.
{"formula": "AuC3NH5Cl", "space_group": "P2_1/m", "property": "band gap under pressure", "method": {"name": "r²SCAN+rVV10, from cells of slightly less and more volume with the shape and atoms relaxed, at 0 K", "program": "dft", "known_error": "In our tests of r²SCAN on nine mostly stiff crystals without moments, the gap's dE/d ln V was on average 1.0 eV from the measured one and its dE/dP 7 meV per GPa, though a soft crystal's error per GPa can be many times that."}, "notes": ["Its molecules, chains or layers are only weakly bound to one another, so the modulus, and any slope per GPa, is rough.", "The slopes leave out spin–orbit coupling, which can change them.", "The remaining notes are on the crystal's structure and ground state.", "A measured crystal that otherwise matches it is reported with a distortion to a lower symmetry, which the calculated one lacks.", "In a crystal of molecules, the gap in r²SCAN+rVV10 was typically 35 to 45% narrower than by G₀W₀ in our tests.", "With spin–orbit coupling a gap in r²SCAN+rVV10 is usually too narrow, so it needn't be nearer the real one than the gap without."], "structure": {"cell": {"a": 4.286, "b": 6.142, "c": 9.934, "beta": 96.21}, "sites": [["N", "2e", 0.0395, 0.25, 0.1948], ["H", "2e", 0.0057, 0.25, 0.5311], ["H", "4f", 0.2597, 0.6053, 0.6881], ["H", "4f", 0.2767, 0.1054, 0.4426], ["Au", "2e", 0.3775, 0.25, 0.9381], ["C", "2e", 0.1288, 0.25, 0.4406], ["C", "2e", 0.166, 0.25, 0.0978], ["C", "2e", 0.8902, 0.25, 0.3156], ["Cl", "2e", 0.6204, 0.25, 0.7446]], "relaxed_in": "r²SCAN+rVV10", "starting_structure": "a measured one from the Crystallography Open Database"}, "values": {"gap_slope_with_pressure_meV_per_GPa": -248, "gap_slope_with_log_volume_eV": 3.1, "least_direct_gap_slope_with_log_volume_eV": 2.67, "hydrostatic_bulk_modulus_GPa": 12.5}, "ground_state": {"method": "r²SCAN+rVV10", "program": "dft", "energy_above_hull_meV_per_atom": 301, "band_gap_eV": 3.63, "band_gap_with_spin_orbit_eV": 3.46, "magnetic_order": "none"}, "notes_on_the_results": {"notes": ["With 2% less and more volume (steps of 0.02 in ln V), and the shape and atoms relaxed, the pressure changes by +0.27 and −0.23 GPa, which is a bulk modulus of 12.5 GPa. Each 1% of volume changes a by 0.55%, b by 0.35% and c by 0.09%, and the angles too.", "The r²SCAN+rVV10 gap changes by −63 meV when squeezed and by +61 meV when stretched, so dE/d ln V is 3.10 eV and dE/dP is −248.2 meV per GPa.", "The least direct gap changes by −54 meV when squeezed and by +53 meV when stretched, so its dE/d ln V is 2.67 eV and its dE/dP is −214.0 meV per GPa.", "The remaining notes are on the crystal's structure and ground state.", "Its volume ends 8% smaller than in the measured structure from which it began. The calculation leaves out thermal and zero-point expansion.", "The crystal's relaxation began in space group P2_1 with 22 atoms in the primitive cell, and ended within 0.03 Å of the higher symmetry of space group P2_1/m."]}, "run_times": {"this_property": ["r²SCAN+rVV10 relaxation in a fixed cell, 9 runs (22 atoms, 144 k-points): from 10 s (1 step) to 42 s (7 steps) on 16 vCPUs (Intel Xeon), summing to 3.9 min.", "r²SCAN+rVV10 single point with band energies, 3 runs (22 atoms, 36 k-points, bands at 63 k-points): 8 to 9 s each on 16 vCPUs (Intel Xeon), summing to 25 s.", "Together these used 70 vCPU-minutes."]}}